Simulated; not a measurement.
{"formula": "Cs2NaCuF6", "space_group": "Fm-3m", "property": "Bader charges", "method": {"name": "r²SCAN, with Bader's analysis of the density", "program": "our DFT code", "known_error": "In our tests on over 100 crystals, our DFT code's and VASP's mean charges of an element differed by 0.01 e in the median, and by about 0.3 e at most, in perchlorates, where our DFT code's match a calculation with all the electrons."}, "notes": ["A Bader charge is not an oxidation state: in a salt it's usually smaller, and in an alloy it also counts how the atoms share the space.", "Our own script averages the atoms' charges, and gives any maximum of the density on a bond between two like atoms of a non-metal or metalloid to those atoms.", "The remaining notes are on the crystal's structure and ground state.", "r²SCAN can choose the wrong magnetic order, or give one to a crystal that really has none."], "caution": "The crystal's structure or ground state is in some doubt; see the notes after the results.", "structure": {"cell": {"a": 8.654}, "sites": [["Cs", "8c", 0.25, 0.25, 0.25], ["Na", "4a", 0, 0, 0], ["Cu", "4b", 0.5, 0.5, 0.5], ["F", "24e", 0.2786, 0, 0]], "relaxed_in": "r²SCAN", "starting_structure": "a calculated one from the Alexandria database"}, "values": {"mean_charges_e": {"Cs": 0.92, "Na": 0.92, "Cu": 1.74, "F": -0.75}, "mean_basin_volumes_Å3": {"Cs": 30.2, "Na": 8.8, "Cu": 7.1, "F": 14.3}}, "ground_state": {"method": "r²SCAN", "program": "our DFT code", "energy_above_hull_meV_per_atom": 0, "magnetic_order": "antiferromagnetic"}, "notes_on_the_results": {"notes": ["The remaining notes are on the crystal's structure and ground state.", "Without a U, the gap in r²SCAN of a compound with moments on an open d shell can be several times too narrow."]}, "run_times": {"this_property": ["Our DFT code, r²SCAN single point with Bader charges (20 atoms, 108 k-points, spin-polarised): 82 s on 4 vCPUs (Intel Xeon)."]}}